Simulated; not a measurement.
{"formula": "TbTi2Ga4", "space_group": "I4/mmm", "property": "altermagnetism and spin splitting", "method": {"name": "r²SCAN", "program": "our DFT code", "known_error": "Its classing of a given order agreed with a second analysis for all 137 antiferromagnets in our tests, so it is as sure as the calculated order and structure."}, "notes": ["The class leaves out the moments of the 4f electrons that are held in the core, and so holds only while those have no order of their own.", "The remaining notes are on the crystal's structure and ground state.", "Tb is calculated as trivalent, with its 4f electrons held in the core, so their moment and levels are left out. Its PAW file is pslibrary's, regenerated with an added f projector that was set by agreement with VASP.", "r²SCAN can give a metal moments that are too large, or that the real one lacks, and can choose the wrong order."], "structure": {"cell": {"a": 6.684, "c": 5.547}, "sites": [["Tb", "2a", 0, 0, 0], ["Ti", "4d", 0, 0.5, 0.25], ["Ga", "8h", 0.3059, 0.3059, 0]], "relaxed_in": "r²SCAN", "starting_structure": "a calculated one from the Materials Project"}, "values": {"is_altermagnet_without_4f_moments": false, "largest_spin_moment_within_a_sphere_without_4f_moments_μB": 0.77}, "ground_state": {"method": "r²SCAN", "program": "our DFT code", "energy_above_hull_meV_per_atom": 26, "magnetic_order_without_4f_moments": "antiferromagnetic"}, "notes_on_the_results": {"notes": ["In the calculated order, spins are parallel out to 2.77 Å, and opposed in all of the Ti–Ti pairs at 4.73 Å and in all at 5.48 Å. The real crystal's pattern can be another.", "It isn't an altermagnet, since a translation takes one spin's atoms to the other's, which makes the two spins' bands the same at every k-point. None of the orders that were searched is one."]}}